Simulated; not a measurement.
{"formula": "SrY3Se4", "space_group": "Cmmm", "property": "electric field gradients and quadrupole couplings", "method": {"name": "r²SCAN+rVV10", "program": "dft", "known_error": "In our tests on 74 crystals, 83 quadrupole couplings of various elements lay typically 10% from the measured ones, and within 25% four times in five, though small ones can be far off."}, "notes": ["The gradients are for atoms at rest. Vzz is the tensor's principal value of largest size. A coupling is the size of eQVzz/h, for the isotope's tabulated quadrupole moment Q (Stone, IAEA, INDC(NDS)-0833, 2021). A site's number counts its element's sites in the structure's order."], "caution": "Some of these results are doubtful; see the notes after them.", "values": {"sites": {"Sr": {"Vzz_1e21_V_per_m2": 0.54, "asymmetry": 0.52, "Vzz_axis": "along c", "isotope": "87Sr", "quadrupole_coupling_size_MHz": 3.99, "highest_NQR_line_MHz": 0.65}, "Y1": {"Vzz_1e21_V_per_m2": -0.17, "asymmetry": 0.82}, "Y2": {"Vzz_1e21_V_per_m2": null}, "Se1": {"Vzz_1e21_V_per_m2": 3.91, "asymmetry": 0.11}, "Se2": {"Vzz_1e21_V_per_m2": -3.67, "asymmetry": 0.08}}}, "structure": {"cell": {"a": 8.295, "b": 11.689, "c": 4.113}, "sites": [["Sr", "2a", 0, 0, 0], ["Y", "2b", 0.5, 0, 0], ["Y", "4f", 0.25, 0.25, 0.5], ["Se", "4h", 0.2611, 0, 0.5], ["Se", "4i", 0, 0.255, 0]], "relaxed_in": "r²SCAN+rVV10", "starting_structure": "a calculated one from the Alexandria database"}, "ground_state": {"method": "r²SCAN+rVV10", "program": "dft", "energy_above_hull_meV_per_atom": 31, "magnetic_order": "none"}, "notes_on_the_results": {"notes": ["In 10²¹ V/m², Vzz comes out as +0.16 (asymmetry 0.48) at Y2. That isn't given as a value, since it changes much with the k-points.", "At Y1, Se1 and Se2, a coarser mesh of k-points may change the gradient by up to a quarter, or by 0.04 × 10²¹ V/m² where it is small.", "Where the asymmetry is near 1, Vzz's sign and axis say little."]}, "run_times": {"this_property": ["r²SCAN+rVV10 single point with electric field gradients, 2 runs (8 atoms): 9 s (960 k-points) and 23 s (2,000 k-points) on 16 vCPUs (AMD EPYC)."]}}